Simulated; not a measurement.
{"formula": "SrGdCuTe2Se", "space_group": "Cmcm", "property": "orbital make-up of the electronic states", "method": {"name": "r²SCAN+rVV10, with Löwdin's projections of the states", "program": "our DFT code", "known_error": "In our tests on 61 crystals, our DFT code and VASP agreed within 0.05 eV on a centre and 1 point on a share nine times in ten, but another choice of orbitals often changes a share by 10 to 60% of itself, and typically moves a centre by 0.1 eV, or by 0.3 for an early metal's d and 0.7 for a metal's p."}, "notes": ["Our DFT code projects the states on free atoms' orbitals, made orthogonal by Löwdin's method, and our own script averages over energy, so counts and shares are approximate.", "A shell's centre is the mean energy of the middle 80% of its filled states, over all its element's atoms, and its marks are the means around their 10% and 90% points. Its count includes its share of the bonds, so a formally empty shell has one too.", "r²SCAN puts Gd's filled 4f states about 3 eV too high, and its empty ones too low.", "Energies are from the valence-band top, and states are counted down to −12 eV, or −17 for Gd 5d, Te 5s, Te 5p and Se 4p. A shell may have gaps between its marks, so its centre is a mean and needn't be a level. Weight in a distant band can pull a mark far out, and the centre too.", "The shares of the highest filled and the lowest empty state are means over any states that are degenerate with them. Those within 0.3 eV can differ, since a flatter band nearby can outweigh that state.", "The rest of the states lies in shells that aren't named, such as most elements' outer s, or in no orbital, as between the atoms. Most metals' empty p shells aren't projected on, so their neighbours' counts and shares take in part of that weight.", "The empty d shell of Sr is projected on for the shares, and not for the counts.", "The d shells of Sr and Gd are wide enough to take in part of the neighbours' states, so their weight in the filled states can be too high.", "These states are calculated without spin–orbit coupling, which would split Gd 4f, Se 4p and Te 5p.", "The remaining notes are on the crystal's structure and ground state.", "Without spin–orbit coupling, a narrow gap in r²SCAN+rVV10 of a compound of Sb, Te, Hg or Tl can be too wide as well as too narrow.", "With spin–orbit coupling a gap in r²SCAN+rVV10 is usually too narrow, so it needn't be nearer the real one than the gap without.", "r²SCAN+rVV10 can choose the wrong magnetic order, or give one to a crystal that really has none."], "caution": "The crystal's structure or ground state is in some doubt; see the notes after the results.", "structure": {"cell": {"a": 4.273, "b": 14.283, "c": 10.814}, "sites": [["Sr", "4c", 0, 0.2688, 0.25], ["Gd", "4a", 0, 0, 0], ["Cu", "4c", 0, 0.5259, 0.25], ["Te", "8f", 0, 0.3541, 0.5666], ["Se", "4c", 0, 0.93, 0.25]], "relaxed_in": "r²SCAN+rVV10", "starting_structure": "a calculated one from the Open Quantum Materials Database"}, "values": {"filled_shells": {"Gd 5d": {"electrons_per_atom": 2.0, "centre_eV": null, "lower_mark_eV": null, "upper_mark_eV": -1.0}, "Gd 4f": {"electrons_per_atom": 7.1, "centre_eV": -5.3, "lower_mark_eV": -5.3, "upper_mark_eV": -5.2}, "Cu 3d": {"electrons_per_atom": 9.8, "centre_eV": -2.09, "lower_mark_eV": -3.3, "upper_mark_eV": -1.0}, "Te 5s": {"electrons_per_atom": 1.8, "centre_eV": -10.85, "lower_mark_eV": -11.2, "upper_mark_eV": -9.0}, "Te 5p": {"electrons_per_atom": 4.9, "centre_eV": -2.38, "lower_mark_eV": -4.0, "upper_mark_eV": -0.8}, "Se 4p": {"electrons_per_atom": 4.9, "centre_eV": -3.29, "lower_mark_eV": -4.7, "upper_mark_eV": -1.1}}, "shares_within_0.3_eV_of_the_valence_band_top_percent": {"Te 5p": 49, "Cu 3d": 23, "Se 4p": 18, "Gd 5d": 3, "Gd 4f": 3, "Sr 4d": 1, "the rest": 3}, "shares_within_0.3_eV_of_the_conduction_band_bottom_percent": {"Gd 5d": 60, "Sr 4d": 18, "Te 5p": 7, "Cu 3d": 4, "Se 4p": 3, "Gd 4f": 2, "the rest": 6}, "shares_of_the_highest_filled_state_percent": {"Te 5p": 55, "Cu 3d": 22, "Se 4p": 19, "Gd 4f": 3, "the rest": 1}, "shares_of_the_lowest_empty_state_percent": {"Gd 5d": 60, "Sr 4d": 21, "Cu 3d": 5, "Te 5p": 4, "Se 4p": 3, "the rest": 6}}, "ground_state": {"method": "r²SCAN+rVV10", "program": "our DFT code", "energy_above_hull_meV_per_atom": 6, "magnetic_order": "antiferromagnetic", "kind_of_order_is_decided_in_this_method": false}, "notes_on_the_results": {"notes": ["Part of Gd 5d lies far down, among the s bands, which pull its lower mark down to −10.1 eV, and can pull its centre too, which comes out at −3.32 eV, so neither is given as a value.", "The remaining notes are on the crystal's structure and ground state.", "The magnetic order is undecided, since the lowest states are too close to rank with confidence.", "The gap depends on the order: in r²SCAN+rVV10 and on the same k-points, another state, with a net moment of 7.0 μB per formula unit, has a gap that is 0.18 eV narrower."]}, "run_times": {"this_property": ["Our DFT code, r²SCAN+rVV10 single point with density of states, 2 runs (12 atoms, 147 k-points, 980-point k-mesh for the density of states, spin-polarised): 3.0 to 3.8 min each on 16 vCPUs (Intel Xeon).", "Of these, the runs added for the analysis of the shells (methods run: r²SCAN+rVV10) used 61 vCPU-minutes.", "Of these, the runs added for the analysis of the band edges (methods run: r²SCAN+rVV10) used 47 vCPU-minutes.", "A calculation may also rest on runs that weren't added for it."]}}